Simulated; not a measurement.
{"material": "amorphous Ta₆₄Al₁₉Hf₁₇ oxide", "nominal_atomic_percent": {"Al": 5.89, "Hf": 5.27, "O": 68.99, "Ta": 19.84}, "how_its_cells_were_made": "The learned potential PET-MAD-S 1.6 cooled 6 melts of about 101 atoms (starting temperature 3900 to 4400 K) at 85 to 96 K/ps, with its pressure corrected to DFT's, to 45% of their starting temperature, and then to 300 K in a few ps. VASP, in r²SCAN+rVV10 without spin, then relaxed each glass's atoms and volume at 0 K. Springs kept the hot anions from pairing. So fast a quench leaves more disorder than a real glass has, and the composition may really crystallise or unmix.", "cell": "Number 4 of 6. One cell's values scatter about the glass's.", "atoms_in_the_cell": {"Al": 6, "Hf": 5, "O": 69, "Ta": 20}, "structure": {"method": "A learned potential's quench, last relaxed in r²SCAN+rVV10 by our DFT code.", "cubic_cell_side_angstrom": 10.951, "positions_angstrom": {"Al": [[7.53, 2.46, 6.68], [0.77, 7.09, 2.74], [7.49, 1.21, 9.71], [9.78, 4.33, 5.91], [5.61, 8.56, 10.28], [8.44, 9.15, 0.17]], "Hf": [[2.31, 9.1, 7.44], [0.81, 7.54, 10.43], [3.12, 4.81, 0.87], [3.16, 0.53, 5.44], [2.23, 3.15, 8.7]], "O": [[6.3, 3.55, 5.97], [3.57, 10.76, 7.46], [10.78, 5.6, 6.49], [6.14, 6.8, 5.88], [4.49, 9.08, 3.21], [4.22, 2.8, 8.38], [3.07, 0.09, 1.22], [2.37, 3.39, 2.53], [8.23, 10.57, 9.99], [10.94, 7.05, 8.74], [4.95, 1.22, 5.95], [2.48, 7.77, 9.01], [2.97, 4.39, 5.45], [10.85, 3.3, 4.95], [5.65, 7.15, 9.05], [2.36, 1.06, 9.47], [9.25, 2.91, 6.82], [1.3, 0.0, 6.3], [4.81, 3.58, 3.96], [5.55, 9.64, 0.93], [8.35, 6.38, 7.87], [8.7, 2.34, 10.3], [10.62, 0.61, 10.46], [4.41, 5.66, 2.09], [0.64, 8.46, 6.36], [1.27, 2.4, 7.08], [7.03, 1.26, 7.94], [4.06, 1.12, 3.55], [7.29, 7.93, 10.59], [6.31, 5.51, 3.89], [4.3, 5.3, 10.15], [3.04, 3.2, 10.58], [3.83, 7.79, 6.99], [0.38, 3.32, 9.75], [8.16, 9.48, 1.84], [2.34, 7.75, 2.34], [1.7, 10.68, 3.46], [3.03, 9.42, 5.31], [7.25, 5.2, 1.21], [10.67, 6.89, 1.31], [8.65, 6.53, 2.93], [0.93, 9.88, 8.97], [7.56, 1.46, 5.27], [5.58, 9.91, 9.1], [4.12, 7.91, 0.15], [9.24, 8.96, 7.84], [6.6, 8.31, 4.0], [5.82, 9.59, 6.27], [1.72, 5.93, 0.18], [6.42, 0.35, 3.26], [1.79, 9.2, 0.32], [10.26, 0.17, 4.86], [3.99, 6.59, 4.61], [8.96, 5.95, 10.45], [5.97, 1.71, 10.31], [4.68, 5.29, 7.24], [7.01, 2.94, 2.94], [9.05, 7.78, 5.52], [4.96, 3.41, 1.02], [2.34, 5.09, 8.35], [10.01, 0.69, 7.7], [1.83, 1.92, 4.49], [6.63, 4.43, 9.38], [0.05, 8.39, 3.65], [8.43, 5.08, 5.25], [10.06, 8.88, 10.54], [10.0, 3.91, 1.43], [0.98, 5.56, 3.55], [1.0, 1.57, 1.18]], "Ta": [[3.45, 8.96, 1.51], [6.46, 9.63, 2.6], [7.34, 6.19, 9.38], [10.81, 1.55, 6.23], [5.06, 3.3, 9.98], [5.9, 4.46, 2.32], [4.76, 8.15, 5.14], [1.53, 0.12, 10.72], [5.5, 10.87, 7.51], [10.38, 2.53, 0.09], [10.06, 7.21, 7.11], [6.08, 2.0, 4.27], [7.78, 6.71, 4.65], [1.65, 3.98, 4.28], [9.96, 10.18, 8.95], [0.57, 9.75, 4.75], [2.43, 1.36, 2.62], [3.77, 6.32, 8.54], [9.16, 5.62, 1.34], [5.01, 5.0, 5.4]]}}, "density": {"method": "The volume that VASP's r²SCAN+rVV10 gave after the learned potential's quench.", "known_error": "It was 4% from the measured density (root mean square) in 45 oxide glasses and dense films.", "g_per_cm3": 7.3}, "thermal_conductivity": {"method": "Calculated by the harmonic theory of Allen and Feldman, in r²SCAN+rVV10 without spin, by our plane-wave PAW DFT code. That relaxed the cell's atoms again at its volume, to 0.003 eV/Å, and found its force constants by perturbation theory, at 500 eV and Γ. They were interpolated to 4×4×4 wavevectors, with the long-ranged forces of the Born charges. A mode's diffusivity sums its couplings to the others by the heat flux, and we gave that sum's delta function a Gaussian's standard deviation of 1.2 meV, which is four spacings of the lower half of the modes. The modes have Bose–Einstein statistics, and the structure is frozen at every temperature. Anharmonicity, the long free paths of sound waves, any electrons' heat and a film's interfaces are left out.", "known_error": "It usually reads low, and it failed its check on films. For about 55 bulk oxide glasses at room temperature, it gave a median 0.8 of the measured value, and 0.65 to 1.1 for eight in ten. About a quarter of those were measured as diffusivities, which we multiplied by our own heat capacities. For 19 oxide and nitride films the median was 0.8 too, but that range was 0.5 to 1.6, and it predicted the changes between one laboratory's films no better than assuming none. In–Zn and In–Ga–Zn oxides read 0.45 to 0.75, and no oxide of Hf or Zr could be checked. Other temperatures are nearly unchecked, and the cold values can be much lower still, as Si₃N₄'s was at 100 K.", "at_300_k_w_per_m_k": 0.666, "along_x_y_and_z_at_300_k_w_per_m_k": [0.628, 0.698, 0.672], "by_temperature_w_per_m_k": {"100 K": 0.322, "150 K": 0.445, "200 K": 0.54, "250 K": 0.612, "300 K": 0.666, "400 K": 0.739, "500 K": 0.781, "600 K": 0.808}}, "dielectric_response": {"method": "Perturbation theory in r²SCAN+rVV10 by our DFT code, on a shifted 2×2×2 mesh, with the ions' part from the harmonic modes at Γ. One soft mode can dominate that part in a cell.", "known_error": "These weren't themselves checked against measurements. In 356 oxide cells both constants were a median 2% above those of a method in VASP, whose static constant erred by about 25% against measured oxides. That one was 1.6 to 1.8 times too high for five of nine films with much La or Zr, and only 0.4 to 0.6 of the four highest measured constants, those of Nb₂O₅, SrTa₂O₆, LaLuO₃ and a bismuth borate.", "electronic_dielectric_constant": 4.0, "static_dielectric_constant": 16.1, "mean_born_charges_e": {"Al": 3.23, "Hf": 4.92, "O": -2.3, "Ta": 5.75}}, "run_times": ["r²SCAN+rVV10 relaxation, perturbation theory with a field and Allen–Feldman sums in our DFT code (100 atoms): 574 s on 16 vCPUs (AMD EPYC)."]}